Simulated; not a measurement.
{"formula": "La3Cu3Zn8", "space_group": "Immm", "property": "plasma frequency and Fermi velocity", "method": {"name": "r²SCAN", "program": "The DFT code and BoltzTraP2 26.3.1", "known_error": "In our tests on 28 metals, its plasma frequencies missed the measured ones by 13% in the median and were mostly too high, most of all in the magnets Fe and FeSn, at 1.7 and 2.6 times the measured."}, "notes": ["BoltzTraP2 interpolated the bands from 903 irreducible k-points. The sums over the Fermi surface are at 300 K, without spin–orbit coupling. The plasma frequency is Drude's, unscreened. All electrons are taken to have one mean free path λ, which isn't calculated. Correlations that make electrons heavier are left out."], "values": {"plasma_frequency_eV": 3.51, "rms_fermi_velocity_1e5_m_per_s": 4.06, "resistivity_times_mean_free_path_1e-16_ohm_m2": 17.4, "lowest_plasma_frequency_eV": 2.84, "highest_plasma_frequency_eV": 4.26, "resistivity_times_mean_free_path_along_best_axis_1e-16_ohm_m2": 12.1, "resistivity_times_mean_free_path_along_worst_axis_1e-16_ohm_m2": 27.3}, "structure": {"cell": {"a": 4.429, "b": 8.969, "c": 13.076}, "sites": [["La", "2a", 0, 0, 0], ["La", "4i", 0, 0, 0.301], ["Cu", "2d", 0.5, 0, 0.5], ["Cu", "4h", 0, 0.1947, 0.5], ["Zn", "8l", 0, 0.2903, 0.1227], ["Zn", "8l", 0, 0.3541, 0.3398]], "relaxed_in": "r²SCAN", "starting_structure": "a calculated one from the Alexandria database"}, "ground_state": {"method": "r²SCAN", "program": "dft", "energy_above_hull_meV_per_atom": 57, "magnetic_order": "none"}, "notes_on_the_results": {"notes": ["The plasma frequency is 4.26 eV along a, 3.29 along c and 2.84 along b, with a root mean square of 3.51. On their own k-mesh, these sums have 0.53 states per eV and atom at the Fermi level.", "The resistivity times λ is 12.1 × 10⁻¹⁶ Ω m² along a, 18.8 along c and 27.3 along b, with a harmonic mean of 17.4."]}, "run_times": {"this_property": ["r²SCAN single point with band energies, 7 runs (14 atoms, 189 k-points): from 12 s (bands at 60 k-points) to 62 s (bands at 903 k-points) on 16 vCPUs (AMD EPYC), summing to 4.0 min.", "BoltzTraP2, band interpolation and Boltzmann transport, 4 runs (14 atoms, 9 bands): from 4 s (60 irreducible k-points) to 6 s (903 irreducible k-points) on 4 vCPUs (Intel Xeon), summing to 18 s.", "Together these used 66 vCPU-minutes."]}}